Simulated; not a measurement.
{"formula": "K2Mg(SeO4)2·6H2O", "space_group": "P2_1/c", "property": "refractive index and optical absorption", "method": {"name": "r²SCAN by independent particles, moved to HSE06's gap, without excitons, local fields, phonons or spin–orbit coupling", "program": "dft", "known_error": "In our tests on 54 crystals with direct gaps over 1.2 eV, it missed the refractive index measured below the gap by 3% on average, while Abbe numbers were about a quarter too high, and absorption near the edge was often only half the measured."}, "notes": ["The onsets share the error of HSE06's gap. In our tests on 19 crystals other than halides to which it gave over 6 eV, HSE06 missed the measured gap, mostly an edge of absorption, by 0.65 eV on average, and was usually too narrow.", "The remaining notes are on the crystal's structure and ground state.", "The gap in r²SCAN is typically 20 to 30% too narrow, by our tests."], "values": {"refractive_index_at_long_wavelengths": 1.53, "electronic_permittivity": 2.35, "refractive_index_at_589_nm": 1.54, "refractive_index_at_589_nm_by_polarisation": {"perpendicular to the bc plane": 1.54, "along b": 1.54, "along c": 1.55}, "birefringence_at_long_wavelengths": 0.01, "birefringence_at_589_nm": 0.01, "abbe_number": 63, "onset_of_direct_absorption_at_1_per_μm_eV": 6.8, "onset_above_band_gap_eV": 0.55, "onset_of_direct_absorption_at_10_per_μm_eV": 7.36, "direct_absorption_at_589_nm_per_μm": 0, "efficiency_of_an_ideal_solar_cell_0.5_μm_thick_by_direct_absorption_percent": 0.0}, "measured": ["Measured: size of the birefringence 0.017 (monoclinic Tutton's salt, single crystal, at 589 nm)."], "structure": {"cell": {"a": 6.249, "b": 12.328, "c": 9.193, "beta": 103.82}, "sites": [["K", "4e", 0.3368, 0.1624, 0.6365], ["Mg", "2a", 0, 0, 0], ["H", "4e", 0.0028, 0.1883, 0.8597], ["H", "4e", 0.0739, 0.5991, 0.7629], ["H", "4e", 0.097, 0.1225, 0.2488], ["H", "4e", 0.3185, 0.0821, 0.2144], ["H", "4e", 0.3381, 0.5576, 0.3962], ["H", "4e", 0.3399, 0.6401, 0.5269], ["Se", "4e", 0.2788, 0.6339, 0.087], ["O", "4e", 0.035, 0.6747, 0.107], ["O", "4e", 0.0305, 0.1129, 0.8344], ["O", "4e", 0.1683, 0.1065, 0.1673], ["O", "4e", 0.254, 0.5712, 0.9265], ["O", "4e", 0.2899, 0.5675, 0.4894], ["O", "4e", 0.3927, 0.55, 0.2234], ["O", "4e", 0.4457, 0.7387, 0.0951]], "relaxed_in": "r²SCAN", "starting_structure": "a calculated one from the Materials Project"}, "ground_state": {"method": "r²SCAN", "program": "dft", "energy_above_hull_meV_per_atom": 0, "magnetic_order": "none"}, "notes_on_the_results": {"notes": ["Every transition is moved up by 1.30 eV, which makes the least direct gap 6.25 eV, as in HSE06. That is also its band gap.", "The transition across r²SCAN's least direct gap, at Γ, is weak: its Kane energy 2|p|²/m is 0.03 eV, as a mean over polarisations. That is summed over the 3 transitions within about 0.03 eV of the lowest. The first transition at that point whose mean Kane energy is 1 eV or more lies 0.93 eV higher.", "Direct absorption that is under 1 per μm, but can still matter in a thick piece, begins at the least direct gap of 6.25 eV.", "Some polarisation reaches 1 per μm at 6.75 eV, and at 7.06 eV all of them do, a spread of 0.31 eV. The first polarisation lies at 36° from c and the last at 21° from a, 89° apart.", "Up to 13 eV, the mean ε₂, smoothed by 0.1 eV, has peaks of 2.1 at 8.4 eV, 2.4 at 10.2 eV and 2.1 at 12.4 eV."]}, "run_times": {"this_property": ["HSE06 single point with band energies (62 atoms, 12 k-points, bands at 7 k-points): 43 s on 32 vCPUs (AMD EPYC).", "r²SCAN single point with independent-particle optics (62 atoms, 24 k-points, 316 bands, k·p interpolation between the k-points): 54 s on 16 vCPUs (AMD EPYC).", "r²SCAN single point with independent-particle optics (62 atoms, 24 k-points, 1 k-point for the optics, 105 empty bands): 18 s on 16 vCPUs (AMD EPYC).", "Together these used 42 vCPU-minutes."]}}